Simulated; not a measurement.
{"formula": "BeIn2S4", "space_group": "I-42m", "property": "phonon spectrum", "method": {"name": "harmonic phonons by finite displacements in r²SCAN", "program": "The DFT code for the forces and phonopy 4.13 for the interpolation, with our own scripts for the force constants and sums", "known_error": "In our tests of r²SCAN on insulators without moments, the highest optical frequency at Γ, without any longitudinal shift, was typically 1.3% from the measured one (91 crystals) and the entropy at 298 K 1.2% (62), with nine in ten within about 6 and 4%, but one soft polar mode was 30% too low."}, "notes": ["The force constants are from frozen waves at 4 distinct wavevectors, on a superlattice that is at least 11 Å across.", "The LO–TO splitting is from Born charges and ε∞ found by perturbation theory with r²SCAN.", "The optical frequencies at Γ are without the shift of the longitudinal modes.", "The sums over the modes are given whether or not the crystal survives to each temperature, and leave out anharmonicity and thermal expansion.", "An instability between the calculated wavevectors could be missed, as could a weak one to a uniform strain.", "The Debye temperature is that of a Debye spectrum with the same mean frequency, and can lie far from the usual one, which rests on the sound waves.", "The dispersion's lines are in the reciprocal axes of the conventional cell, and run from Γ up to the wave that doubles the primitive cell. A point with * is interpolated, which is least sure for the lowest branches, and can make a real mode imaginary. At ζ = 0 the longitudinal modes have their shift for that direction.", "Wavevectors q are in the reciprocal axes of the conventional cell.", "The remaining notes are on the crystal's structure and ground state.", "The gap in r²SCAN is typically 20 to 30% too narrow, by our tests."], "values": {"has_imaginary_modes": false, "highest_frequency_cm-1": 560, "optical_frequencies_at_gamma_cm-1": [82, 100, 100, 132, 132, 209, 218, 279, 279, 280, 320, 330, 330, 334, 360, 453, 533, 533], "highest_longitudinal_frequency_at_gamma_cm-1": 560, "frequencies_at_zone_boundary_cm-1": {"q = (1/2, 0, 1/2)": [50, 75, 83, 87, 99, 100, 124, 133, 211, 221, 262, 276, 280, 317, 331, 336, 351, 356, 458, 546, 553], "q = (1/2, 1/2, 0)": [52, 53, 67, 81, 97, 122, 122, 124, 220, 224, 271, 277, 278, 303, 326, 341, 348, 353, 464, 544, 552], "q = (0, 0, 1)": [61, 61, 62, 95, 107, 107, 129, 129, 187, 246, 253, 281, 281, 322, 324, 324, 348, 360, 491, 549, 549]}, "dispersion_cm-1": {"(ζ, 0, 0)": {"ζ = 0": [0, 0, 0, 82, 100, 106, 132, 143, 209, 218, 279, 280, 288, 320, 330, 334, 352, 360, 453, 533, 560], "ζ = 1/4*": [36, 45, 56, 81, 95, 107, 128, 140, 210, 217, 275, 281, 282, 319, 331, 332, 355, 358, 452, 538, 557], "ζ = 1/2*": [58, 70, 81, 86, 97, 102, 120, 137, 212, 220, 265, 274, 283, 316, 330, 333, 352, 358, 459, 546, 553], "ζ = 3/4*": [63, 72, 74, 86, 102, 110, 120, 133, 198, 238, 255, 276, 282, 318, 326, 330, 352, 356, 478, 548, 550], "ζ = 1": [61, 61, 62, 95, 107, 107, 129, 129, 187, 246, 253, 281, 281, 322, 324, 324, 348, 360, 491, 549, 549]}, "(ζ, ζ, 0)": {"ζ = 0": [0, 0, 0, 82, 100, 106, 132, 143, 209, 218, 279, 280, 288, 320, 330, 334, 352, 360, 453, 533, 560], "ζ = 1/8*": [25, 32, 44, 81, 98, 106, 129, 141, 209, 219, 277, 279, 287, 319, 329, 333, 354, 358, 453, 536, 559], "ζ = 1/4*": [43, 58, 76, 80, 90, 106, 123, 134, 212, 221, 275, 277, 282, 315, 329, 334, 353, 356, 454, 543, 554], "ζ = 3/8*": [52, 65, 73, 75, 96, 115, 122, 127, 218, 223, 275, 276, 277, 307, 327, 339, 349, 355, 460, 547, 549], "ζ = 1/2": [52, 53, 67, 81, 97, 122, 122, 124, 220, 224, 271, 277, 278, 303, 326, 341, 348, 353, 464, 544, 552]}, "(0, 0, ζ)": {"ζ = 0": [0, 0, 0, 82, 100, 100, 132, 132, 209, 221, 279, 279, 309, 320, 330, 330, 334, 360, 491, 533, 533], "ζ = 1/4*": [23, 23, 35, 79, 100, 100, 132, 132, 204, 225, 279, 279, 299, 319, 329, 329, 342, 358, 491, 535, 535], "ζ = 1/2*": [43, 43, 66, 73, 102, 102, 131, 131, 196, 232, 280, 280, 281, 320, 327, 327, 352, 354, 491, 541, 541], "ζ = 3/4*": [57, 57, 66, 87, 105, 105, 130, 130, 189, 239, 264, 280, 280, 321, 325, 325, 350, 358, 491, 546, 546], "ζ = 1": [61, 61, 62, 95, 107, 107, 129, 129, 187, 246, 253, 281, 281, 322, 324, 324, 348, 360, 491, 549, 549]}}, "density_of_states": {"bin_width_cm-1": 40, "percent_of_modes": [1, 14, 13, 10, 0, 9, 11, 8, 19, 0, 0, 4, 0, 10, 0]}, "mean_frequency_cm-1": 249, "mean_frequency_by_element_cm-1": {"Be": 476, "In": 126, "S": 254}, "debye_temperature_of_the_mean_frequency_K": 478, "widest_gap_cm-1": 92, "branch_groups": [{"branches": 8, "range_cm-1": [0, 143], "kinetic_energy_percent": {"In": 60, "S": 38}}, {"branches": 2, "range_cm-1": [187, 246], "kinetic_energy_percent": {"S": 90}}, {"branches": 8, "range_cm-1": [253, 360], "kinetic_energy_percent": {"S": 85, "In": 13}}, {"branches": 1, "range_cm-1": [452, 491], "kinetic_energy_percent": {"Be": 87, "S": 13}}, {"branches": 2, "range_cm-1": [533, 560], "kinetic_energy_percent": {"Be": 87, "S": 13}}], "zero_point_energy_meV_per_atom": 46.4, "vibrational_free_energy_meV_per_atom": {"50 K": 46, "100 K": 43, "200 K": 27, "298 K": 3, "600 K": -112, "1000 K": -322}, "vibrational_entropy_J_per_K_mol_atoms": {"50 K": 3.3, "100 K": 9.3, "200 K": 19.8, "298 K": 27.9, "600 K": 43.9, "1000 K": 56.4}, "isochoric_heat_capacity_J_per_K_mol_atoms": {"50 K": 5.9, "100 K": 11.6, "200 K": 18.7, "298 K": 21.5, "600 K": 24.0, "1000 K": 24.6}, "isochoric_specific_heat_at_298_K_J_per_g_K": 0.411, "mean_on_site_force_constant_N_per_m": {"Be": 128, "In": 163, "S": 143}, "rms_displacement_along_one_axis_at_298_K_Å": {"Be": 0.11, "In": 0.103, "S": 0.105}, "rms_displacement_along_one_axis_at_0_K_Å": {"Be": 0.07, "In": 0.041, "S": 0.053}, "rms_displacement_by_axis_at_298_K_Å": {"Be": {"c": 0.103, "perpendicular to c": 0.113}, "In": {"c": 0.112, "perpendicular to c": 0.098}, "S": {"c": 0.104, "perpendicular to c": 0.105}}}, "structure": {"cell": {"a": 5.63, "c": 10.083}, "sites": [["Be", "2a", 0, 0, 0], ["In", "4d", 0, 0.5, 0.25], ["S", "8i", 0.2306, 0.2306, 0.1046]], "relaxed_in": "r²SCAN", "starting_structure": "a calculated one, made by putting other elements into a structure from the Materials Project or the Crystallography Open Database and relaxing it with the learned potential PET-OMat"}, "ground_state": {"method": "r²SCAN", "program": "dft", "energy_above_hull_meV_per_atom": 19, "magnetic_order": "none"}, "notes_on_the_results": {"notes": ["The zone's boundary is listed only where a wave doubles the cell. The softest mode there has 70% of its kinetic energy on In and 28% on S, and moves the atoms mostly along c."]}, "run_times": {"this_property": ["r²SCAN single point, 30 runs: from 16 s (7 atoms, 128 k-points) to 60 s (14 atoms, 64 k-points) on 4 vCPUs (Intel Xeon), summing to 22 min.", "r²SCAN DFPT permittivity and Born charges with their ground state (7 atoms, 5×5×5 k-mesh, further k-points of its own for the field's response): 40 s on 4 vCPUs (Intel Xeon).", "phonopy, phonon spectrum and thermal properties from given force constants (7 atoms): 2 s on 4 vCPUs (AMD EPYC).", "phonopy, phonon density of states from given force constants (7 atoms): 2 s on 4 vCPUs (AMD EPYC).", "phonopy, phonon dispersion from given force constants (7 atoms): 2 s on 4 vCPUs (AMD EPYC).", "Together these used 91 vCPU-minutes."]}}